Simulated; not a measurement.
{"formula": "NbPd6Ag5", "space_group": "Cmmm", "property": "electric field gradients and quadrupole couplings", "method": {"name": "r²SCAN", "program": "our DFT code", "known_error": "In our tests on 74 crystals, 83 quadrupole couplings of various elements lay typically 10% from the measured ones, and within 25% four times in five, though small ones can be far off."}, "notes": ["The gradients are for atoms at rest. Vzz is the tensor's principal value of largest size. A coupling is the size of eQVzz/h, for the isotope's tabulated quadrupole moment Q (Stone, IAEA, INDC(NDS)-0833, 2021). A site's number counts its element's sites in the structure's order."], "caution": "Some of these results are doubtful; see the notes after them.", "values": {"sites": {"Nb": {"Vzz_1e21_V_per_m2": 2.15, "asymmetry": 0.9, "Vzz_axis": "along b", "isotope": "93Nb", "quadrupole_coupling_size_MHz": 16.7, "highest_NQR_line_MHz": 2.58}, "Pd1": {"Vzz_1e21_V_per_m2": -7.82, "asymmetry": 0.43, "isotope": "105Pd", "quadrupole_coupling_size_MHz": 125, "highest_NQR_line_MHz": 36.2}, "Pd2": {"Vzz_1e21_V_per_m2": 8.11, "asymmetry": 0.13, "isotope": "105Pd", "quadrupole_coupling_size_MHz": 129, "highest_NQR_line_MHz": 38.7}, "Ag1": {"Vzz_1e21_V_per_m2": 3.96, "asymmetry": 0.04}, "Ag2": {"Vzz_1e21_V_per_m2": -3.45, "asymmetry": 0.03}, "Ag3": {"Vzz_1e21_V_per_m2": 2.54, "asymmetry": 0.48}}}, "structure": {"cell": {"a": 4.094, "b": 12.283, "c": 7.638}, "sites": [["Nb", "2a", 0, 0, 0], ["Pd", "4l", 0, 0.5, 0.234], ["Pd", "8n", 0, 0.1613, 0.2435], ["Ag", "2d", 0, 0, 0.5], ["Ag", "4i", 0, 0.3296, 0], ["Ag", "4j", 0, 0.3342, 0.5]], "relaxed_in": "r²SCAN", "starting_structure": "a guess, made by putting other elements into a known structure and scaling its cell"}, "ground_state": {"method": "r²SCAN", "program": "our DFT code", "energy_above_hull_meV_per_atom": 54, "magnetic_order": "none"}, "notes_on_the_results": {"notes": ["By Löwdin's projections, Nb's d orbitals hold 4.01 electrons, and dxy + dx²−y² − (dxz + dyz)/2 − dz² is +0.03, with z along the axis of Vzz. These counts move charge from anions to cations, so they compare only between sites with like neighbours, and to about 0.03 electron. A positive imbalance makes Vzz more positive, but uneven p orbitals, which aren't counted, often outweigh it.", "The gradient at Pd1 and Pd2 is what is left of large parts that cancel. In our repeats of gradients over 0.3 × 10²¹ V/m² that passed our other checks, our DFT code's and VASP's sizes differed by over a quarter at 3 of 36 sites of Pd and 12 of 55 of Pt.", "At Pd1, Pd2, Ag1, Ag2 and Ag3, a coarser mesh of k-points may change the gradient by up to a quarter, or by 0.04 × 10²¹ V/m² where it is small.", "Where the asymmetry is near 1, Vzz's sign and axis say little."]}, "run_times": {"this_property": ["Our DFT code, r²SCAN single point with electric field gradients, 2 runs (12 atoms): 13 s (960 k-points) and 21 s (480 k-points) on 16 vCPUs.", "Our DFT code, r²SCAN single point (12 atoms, 480 k-points): 24 s on 16 vCPUs (Intel Xeon).", "Together these used 15 vCPU-minutes."]}}